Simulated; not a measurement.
{"formula": "MnNi12Sb3", "space_group": "P4/mmm", "property": "Mössbauer parameters", "of": {"nucleus": "121Sb"}, "method": {"name": "r²SCAN", "program": "dft", "known_error": "In our tests its isomer shifts missed 16 measured ones by 0.5 mm/s on average, and its quadrupole couplings missed 83 measured ones of various elements, three of them Sb's, by 10% in the median."}, "notes": ["The parameters are for atoms at rest. Velocities are for the γ ray of 37.13 keV. The coupling is eQVzz, for the ground level's tabulated quadrupole moment Q of −543 mb (Stone, IAEA, INDC(NDS)-0833, 2021). A site's number counts its element's sites in the structure's order.", "The hyperfine field rests on the calculated magnetic order, leaves out its orbital and dipolar parts, and isn't given as a value. At Sb in Pd₂MnSb it was 15% too large (Phys. Rev. C 13, OSTI 7362589).", "The isomer shift is against InSb, from the density at the nucleus by a straight line that is fitted to the measured shifts of 16 sites. In our tests that line put InSb itself at +0.47 mm/s, and not at zero. How well it ranks similar crystals hasn't been tested.", "Spin–orbit coupling is left out, which can move the gradients at and beside Sb. In our tests it moved some heavy elements' by next to nothing, and Bi's in Bi₂Se₃ by over half.", "The gradients are those of the magnetic state, whose order, uneven filling of the orbitals or slight distortion can give a site a gradient or an asymmetry that the structure's symmetry forbids.", "The remaining notes are on the crystal's structure and ground state.", "r²SCAN can give a metal moments that are too large, or that the real one lacks, and can choose the wrong order."], "caution": "Some of these results are doubtful; see the notes after them.", "values": {"sites": {"Sb1": {"isomer_shift_mm_per_s": 3.03, "quadrupole_coupling_mm_per_s": -0.19, "Vzz_1e21_V_per_m2": 0.43, "asymmetry": 0, "Vzz_axis": "along c", "contact_hyperfine_field_T": null}, "Sb2": {"isomer_shift_mm_per_s": 2.99, "quadrupole_coupling_mm_per_s": -1.0, "Vzz_1e21_V_per_m2": 2.29, "asymmetry": 0, "Vzz_axis": "along c", "contact_hyperfine_field_T": null}}, "mean_isomer_shift_mm_per_s": 3.01}, "structure": {"cell": {"a": 3.672, "c": 14.53}, "sites": [["Mn", "1a", 0, 0, 0], ["Ni", "1c", 0.5, 0.5, 0], ["Ni", "1d", 0.5, 0.5, 0.5], ["Ni", "2h", 0.5, 0.5, 0.2484], ["Ni", "4i", 0, 0.5, 0.1176], ["Ni", "4i", 0, 0.5, 0.3731], ["Sb", "1b", 0, 0, 0.5], ["Sb", "2g", 0, 0, 0.2432]], "relaxed_in": "r²SCAN", "starting_structure": "a calculated one from the Alexandria database"}, "ground_state": {"method": "r²SCAN", "program": "dft", "energy_above_hull_meV_per_atom": 28, "magnetic_order": "ferromagnetic", "kind_of_order_is_decided_in_this_method": false}, "notes_on_the_results": {"notes": ["At Sb1, a coarser mesh of k-points changes the quadrupole coupling by 0.03 mm/s.", "At Sb1 the calculation gives a contact hyperfine field of −2.3 T, counted as positive along the crystal's net spin moment.", "At Sb2 the calculation gives a contact hyperfine field of +7.1 T, counted as positive along the crystal's net spin moment.", "By Löwdin's projections, Sb1's valence shell holds 1.61 s and 3.59 p electrons, of which the p orbital along the axis of Vzz holds 1.19 electrons, and the two across it 1.20 each on average; Sb2's valence shell holds 1.62 s and 3.65 p electrons, of which the p orbital along the axis of Vzz holds 1.21 electrons, and the two across it 1.22 each on average. These counts move charge from anions to cations, so they compare only between sites with like neighbours, and to about 0.03 electron. In our tests an imbalance of under 0.2 electron followed the gradient poorly. In a few test crystals an s electron was worth about −19 mm/s of shift, and a p electron +1.", "The remaining notes are on the crystal's structure and ground state.", "The magnetic order is undecided, since the lowest states are too close to rank with confidence."]}, "run_times": {"this_property": ["r²SCAN single point with electric field gradients, 2 runs (16 atoms, spin-polarised): 1.8 min (484 k-points) and 1.8 min (972 k-points) on 16 vCPUs.", "r²SCAN single point (16 atoms, 1,296 k-points, spin-polarised): 4.0 min on 16 vCPUs (Intel Xeon).", "Together these used 2.0 vCPU-hours."]}}